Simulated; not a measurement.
{"series": "Knocking F, kicked with any ligands of its own, off a monolayer of MoS₂, along the normal, after a modification (2 in the cell, or 1.4 per nm²)", "what_changes": "the modifier, and with it the site", "about": "These values are gathered from the members' own records, and the series may have further members that aren't given here. A pair of members is compared in the methods that have both. The methods disagree on it if two put it in opposite orders, each by more than any stated margin, and it's otherwise too close to tell if one is within that margin. Signs are counted likewise. A percentage is null where the mean size is within the margin. Agreement between methods doesn't show that they're right.", "quantities": [{"quantity": "the least kick that takes it off, in eV", "methods_and_checks": ["Molecular dynamics in r²SCAN in VASP, on few k-points, with each threshold found to within 3%. Where surfaces are compared, each has one site, chosen for its few bonds to the host, and beside a foreign atom if any is. It needn't be the easiest site. A group's atoms all get the same velocity, and the threshold for a recoil of just one of them could be quite different. A sample was searched again in other functionals. Three thresholds in r²SCAN were checked against electron-beam damage. A threshold's largest part is the energy to free an atom, which was checked by 24 elements' cohesive energies, without zero-point or spin–orbit terms. In r²SCAN those are a mean of 0.36 eV (6%) off, and the differences between elements 0.51 eV (25%), of which 94% have the right sign. The three thresholds meet the marks that were set beforehand, and those differences miss theirs, of 20%. Neither check has a surface of this sort, so it's unchecked."], "members": [{"member": "S replaced by F: F from atom 47, with 3 bonds to Mo", "note": "Its own record lists doubts.", "r²SCAN": 4.9}, {"member": "added F: F from atom 48, with 1 bond to S", "note": "Its own record lists doubts.", "r²SCAN": 2.64}]}, {"quantity": "the frozen removal energy, in eV", "methods_and_checks": ["In VASP, on few k-points. The energy to take the kicked atoms far away with every atom frozen, theirs and the slab's, as single points on the r²SCAN structure. The slab and the free atoms are each neutral, and each the lowest that a few starting spins led to. The other methods start from r²SCAN's electronic states, and only rVV10 has long-range dispersion. Nothing relaxes, so it's more than a desorption energy. It can't be measured."], "members": [{"member": "S replaced by F: F from atom 47, with 3 bonds to Mo", "note": "Its own record lists doubts.", "r²SCAN": 4.54, "r²SCAN+rVV10": 4.64, "PBEsol": 4.87, "RPBE": 4.05, "HSE06": 4.11}, {"member": "added F: F from atom 48, with 1 bond to S", "note": "Its own record lists doubts.", "r²SCAN": 2.42, "r²SCAN+rVV10": 2.5, "PBEsol": 3.03, "RPBE": 2.23, "HSE06": 2.21}], "agreement": {"margin": 0.1, "all methods": {"on_each_member's_sign": {"agree": 2, "disagree": 0}, "on_each_pair's_order": {"agree": 1, "disagree": 0}}, "r²SCAN+rVV10 against r²SCAN": {"on_each_member's_sign": {"agree": 2, "disagree": 0}, "on_each_pair's_order": {"agree": 1, "disagree": 0}, "mean_difference": 0.09, "mean_absolute_difference_as_percent_of_the_mean_size": 2.6, "mean_absolute_difference_in_changes_between_members_as_percent_of_their_mean_size": 0.9}, "PBEsol against r²SCAN": {"on_each_member's_sign": {"agree": 2, "disagree": 0}, "on_each_pair's_order": {"agree": 1, "disagree": 0}, "mean_difference": 0.47, "mean_absolute_difference_as_percent_of_the_mean_size": 13.5, "mean_absolute_difference_in_changes_between_members_as_percent_of_their_mean_size": 13.2}, "RPBE against r²SCAN": {"on_each_member's_sign": {"agree": 2, "disagree": 0}, "on_each_pair's_order": {"agree": 1, "disagree": 0}, "mean_difference": -0.34, "mean_absolute_difference_as_percent_of_the_mean_size": 9.8, "mean_absolute_difference_in_changes_between_members_as_percent_of_their_mean_size": 14.2}, "HSE06 against r²SCAN": {"on_each_member's_sign": {"agree": 2, "disagree": 0}, "on_each_pair's_order": {"agree": 1, "disagree": 0}, "mean_difference": -0.32, "mean_absolute_difference_as_percent_of_the_mean_size": 9.2, "mean_absolute_difference_in_changes_between_members_as_percent_of_their_mean_size": 10.4}}}]}